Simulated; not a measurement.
{"material": "amorphous Ta₆₄Zr₂₀Ti₁₆ oxide", "nominal_atomic_percent": {"O": 69.88, "Ta": 19.28, "Ti": 4.82, "Zr": 6.02}, "how_its_cells_were_made": "The learned potential PET-MAD-S 1.6 cooled 6 melts of about 102 atoms (starting temperature 3900 to 4500 K) at 86 to 99 K/ps, with its pressure corrected to DFT's, to 45% of their starting temperature, and then to 300 K in a few ps. VASP, in r²SCAN+rVV10 without spin, then relaxed each glass's atoms and volume at 0 K. Springs kept the hot anions from pairing. So fast a quench leaves more disorder than a real glass has, and the composition may really crystallise or unmix.", "cell": "Number 6 of 6. One cell's values scatter about the glass's.", "atoms_in_the_cell": {"O": 72, "Ta": 20, "Ti": 4, "Zr": 7}, "structure": {"method": "A learned potential's quench, last relaxed in r²SCAN+rVV10 by our DFT code.", "cubic_cell_side_angstrom": 11.081, "positions_angstrom": {"O": [[10.87, 0.0, 5.08], [4.74, 8.25, 6.42], [3.35, 2.6, 2.69], [4.94, 5.73, 6.54], [2.35, 1.67, 6.1], [4.71, 4.94, 3.11], [11.07, 2.41, 4.34], [7.61, 3.88, 8.91], [1.36, 6.82, 10.45], [5.54, 5.43, 9.47], [7.82, 8.18, 5.71], [0.12, 10.74, 2.33], [3.52, 7.15, 8.68], [3.31, 1.61, 8.79], [4.97, 10.57, 4.42], [8.3, 6.26, 10.11], [2.96, 7.09, 4.93], [0.72, 2.45, 8.23], [10.95, 4.43, 10.03], [6.88, 5.78, 4.5], [7.2, 3.28, 3.01], [7.46, 9.45, 10.9], [4.21, 7.67, 11.05], [6.83, 1.34, 8.9], [6.37, 6.17, 1.15], [5.99, 3.26, 10.85], [3.7, 4.78, 0.41], [9.97, 4.24, 3.02], [1.25, 8.96, 4.31], [10.17, 5.93, 1.09], [5.1, 0.36, 7.06], [4.92, 3.36, 8.01], [2.47, 10.26, 0.71], [3.34, 8.69, 2.96], [5.85, 9.0, 1.84], [5.4, 0.74, 2.06], [5.41, 7.78, 4.06], [9.9, 1.38, 7.18], [8.75, 10.7, 8.61], [9.23, 8.54, 3.2], [7.36, 6.25, 7.24], [7.51, 0.88, 0.5], [1.11, 1.08, 10.2], [9.53, 2.02, 9.93], [2.9, 10.05, 6.0], [10.69, 5.86, 8.05], [2.6, 0.22, 3.45], [1.28, 3.9, 1.37], [6.89, 3.7, 6.03], [3.15, 10.16, 8.83], [10.22, 8.74, 6.18], [2.11, 5.25, 6.99], [10.61, 10.41, 10.17], [7.7, 10.83, 6.06], [3.6, 1.91, 0.16], [0.96, 11.04, 7.42], [2.47, 4.56, 9.33], [0.23, 3.76, 6.29], [8.33, 3.87, 0.33], [1.8, 4.91, 3.83], [4.88, 10.5, 10.64], [0.05, 6.56, 3.59], [9.8, 5.71, 5.5], [6.32, 9.3, 8.43], [0.94, 8.18, 1.97], [2.89, 6.42, 2.05], [5.04, 2.39, 4.67], [9.92, 8.23, 0.3], [9.59, 8.0, 8.75], [10.05, 1.98, 1.61], [1.63, 7.99, 6.99], [8.66, 0.24, 3.52]], "Ta": [[2.9, 4.34, 2.21], [3.19, 6.7, 6.78], [6.36, 4.45, 7.63], [0.83, 4.35, 8.26], [6.27, 7.07, 5.68], [4.33, 1.14, 3.5], [6.13, 3.98, 4.16], [10.26, 1.04, 3.15], [10.99, 4.68, 4.43], [0.95, 9.48, 6.1], [0.37, 1.76, 6.19], [6.2, 10.51, 0.87], [3.26, 0.46, 7.25], [6.91, 10.94, 7.71], [1.83, 9.91, 2.42], [7.62, 2.29, 10.38], [10.6, 0.87, 8.98], [6.95, 5.2, 10.76], [9.1, 9.33, 9.99], [2.82, 0.49, 10.41]], "Ti": [[10.26, 7.57, 2.1], [1.83, 7.07, 3.44], [3.0, 6.27, 10.4], [4.11, 9.07, 4.73]], "Zr": [[4.91, 7.16, 2.09], [10.38, 3.88, 0.97], [10.37, 6.49, 10.14], [8.94, 9.75, 4.84], [4.14, 3.37, 9.86], [4.58, 8.8, 9.36], [9.28, 6.96, 6.9]]}}, "density": {"method": "The volume that VASP's r²SCAN+rVV10 gave after the learned potential's quench.", "known_error": "It was 4% from the measured density (root mean square) in 45 oxide glasses and dense films.", "g_per_cm3": 6.84}, "thermal_conductivity": {"method": "Calculated by the harmonic theory of Allen and Feldman, in r²SCAN+rVV10 without spin, by our plane-wave PAW DFT code. That relaxed the cell's atoms again at its volume, to 0.003 eV/Å, and found its force constants by perturbation theory, at 500 eV and Γ. They were interpolated to 4×4×4 wavevectors, with the long-ranged forces of the Born charges. A mode's diffusivity sums its couplings to the others by the heat flux, and we gave that sum's delta function a Gaussian's standard deviation of 1.1 meV, which is four spacings of the lower half of the modes. The modes have Bose–Einstein statistics, and the structure is frozen at every temperature. Anharmonicity, the long free paths of sound waves, any electrons' heat and a film's interfaces are left out.", "known_error": "It usually reads low, and it failed its check on films. For about 55 bulk oxide glasses at room temperature, it gave a median 0.8 of the measured value, and 0.65 to 1.1 for eight in ten. About a quarter of those were measured as diffusivities, which we multiplied by our own heat capacities. For 19 oxide and nitride films the median was 0.8 too, but that range was 0.5 to 1.6, and it predicted the changes between one laboratory's films no better than assuming none. In–Zn and In–Ga–Zn oxides read 0.45 to 0.75, and no oxide of Hf or Zr could be checked. Other temperatures are nearly unchecked, and the cold values can be much lower still, as Si₃N₄'s was at 100 K.", "at_300_k_w_per_m_k": 0.752, "along_x_y_and_z_at_300_k_w_per_m_k": [0.705, 0.787, 0.764], "by_temperature_w_per_m_k": {"100 K": 0.368, "150 K": 0.509, "200 K": 0.614, "250 K": 0.693, "300 K": 0.752, "400 K": 0.83, "500 K": 0.875, "600 K": 0.903}}, "dielectric_response": {"method": "Perturbation theory in r²SCAN+rVV10 by our DFT code, on a shifted 2×2×2 mesh, with the ions' part from the harmonic modes at Γ. One soft mode can dominate that part in a cell.", "known_error": "These weren't themselves checked against measurements. In 356 oxide cells both constants were a median 2% above those of a method in VASP, whose static constant erred by about 25% against measured oxides. That one was 1.6 to 1.8 times too high for five of nine films with much La or Zr, and only 0.4 to 0.6 of the four highest measured constants, those of Nb₂O₅, SrTa₂O₆, LaLuO₃ and a bismuth borate.", "electronic_dielectric_constant": 4.47, "static_dielectric_constant": 20.2, "mean_born_charges_e": {"O": -2.49, "Ta": 6.04, "Ti": 4.74, "Zr": 5.69}}, "run_times": ["r²SCAN+rVV10 relaxation, perturbation theory with a field and Allen–Feldman sums in our DFT code (103 atoms): 555 s on 16 vCPUs (AMD EPYC)."]}